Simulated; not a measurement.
{"what": "The least recoil energy that knocks O off a surface, as in sputtering and in the ion step of plasma atomic layer etching", "surface": "bare Al(110), then modified (added O: 8 in the cell, or 8.9 per nm²)", "kick": "It's given to the O atom, along the outward normal.", "series": "Other records change the material, its ending, the modifier, its coverage, the kicked atoms or the angle.", "method": "Born–Oppenheimer molecular dynamics in plane-wave PAW DFT, with r²SCAN in VASP, a cutoff of 400 eV and no dipole correction. It has a shifted 2×2 mesh, Gaussian smearing of 0.2 eV, whose free energy it follows, and the PAW files Al and O.", "search": "The kicked atoms are given one common velocity, and the rest start still, at 0 K. Velocity Verlet moves them on VASP's forces, with no thermostat and a time step that keeps each move under about 0.1 Å. As bonds stretch, the electrons are solved again from spin-polarised starts, and a lower state is taken. A trial near the threshold then goes back to about where that state became the lower. The energy that it still gains is added to the outward motion of the kicked atoms and their ligands. A trial ends once the leading atom has turned back, or has come clear, with whatever it carries, by 2.5 Å more than the covalent radii's sum and at least 4 Å, or by 0.8 Å less once it's over the whole slab and pulled by under 0.2 eV/Å. One that does neither in 1.6 ps or 700 steps, or that nears the slab's next image, counts as not leaving. One that is clear counts as leaving if it has energy to spare. That is its kinetic energy along the normal, less the binding that remains and the numerical drift of the total energy, of which a hot molecule, or one with atoms that weren't kicked, is charged only its rise's share. The binding comes from the slab and the fragment calculated apart, each neutral and as it stands. Kicks are tried until one that takes it off and one that doesn't lie within 6%. That assumes that a stronger kick never does less, which can fail where the atom runs into others or can take them with it. Where that seemed likely, a weaker kick was tried too.", "limits": "This is one site and one direction, and counts only the first flight. What leaves is taken to be neutral, and the electrons stay in their lowest state that was found. Their total spin is free to change, which a real flight may be too quick for, and would then cost more. There are no vibrations, which would spread the threshold, and no spin–orbit coupling, which would lower it for a heavy open-shell atom. It isn't the ion energy at which sputtering begins, since an ion passes on only part of its energy, and that has to be turned outwards.", "check_against_measurements": "Three thresholds in r²SCAN were checked against electron-beam damage. A threshold's largest part is the energy to free an atom, which was checked by 24 elements' cohesive energies, without zero-point or spin–orbit terms. In r²SCAN those are a mean of 0.36 eV (6%) off, and the differences between elements 0.51 eV (25%), of which 94% have the right sign. The three thresholds meet the marks that were set beforehand, but those differences miss theirs, of 20%, so a comparison between elemental solids is rough. Its bonds to other elements weren't checked.", "slab": "Al₆₄O₈, over 90 Å². The slab was cut from the bulk crystal, with 8 atomic layers. The lowest 3 are held at the bulk's places. The modified layer is the lowest, in r²SCAN+rVV10 in our DFT code, of those that learned potentials proposed after 11,464 trial structures. A plasma leaves a layer that is less ordered, and often thicker. Its lattice is r²SCAN+rVV10's, from our DFT code. Its free atoms were relaxed in r²SCAN in VASP, to a largest force of 0.03 eV/Å.", "threshold_in_r²SCAN": {"eV": 10.7, "between_eV": [10.43, 11.0], "found": "as the middle of those two kicks, to within 2.7%", "the_O_leaves_just_above_it_as": "O", "ratio_to_the_frozen_removal_energy": 1.24}, "the_kicked_atoms": {"about": "In r²SCAN, before the kick. Bonds are judged by distance, up to 1.25 times the covalent radii's sum, but none is counted between a compound's cations, and only one for an H on a non-metal. Bader's charges scatter by about 0.1 e between like atoms.", "kicked_mass_Da": 16.0, "depth_of_the_O_under_the_highest_atom_Å": 0.0, "bonds_to_the_rest_Å": {"O–Al": [1.69, 1.7]}, "Bader_charges_e": {"the_kicked_O": -1.65, "mean_of_the_atoms_that_hold_it": {"Al": 2.36}}}, "frozen_removal_energy": {"about": "The energy to take the kicked atoms far away with every atom frozen, theirs and the slab's, as single points on the r²SCAN structure. The slab and the free atoms are each neutral, and each the lowest that a few starting spins led to. The other methods start from r²SCAN's electronic states, and only rVV10 has long-range dispersion. Nothing relaxes, so it's more than a desorption energy.", "eV": {"r²SCAN": 8.65, "r²SCAN+rVV10": 8.72, "PBEsol": 8.84, "RPBE": 8.05}, "the_methods": "agree that it costs energy", "spread_eV": 0.78, "spread_%_of_r²SCAN's": 9.1, "moments_in_r²SCAN_μB": {"free O": 2, "the slab that is left": 0.0}}, "trials_in_r²SCAN": [{"kick_eV": 10.43, "outcome": "the O turned back", "after_fs": 86, "steps_calculated": 49, "highest_rise_Å": 3.18, "gained_by_changes_of_spin_state_eV": 0.02, "drift_of_the_total_energy_%_of_the_kick": 0.1}, {"kick_eV": 11.0, "outcome": "O leaves", "after_fs": 79, "steps_calculated": 51, "highest_rise_Å": 4.06, "kinetic_energy_along_the_normal_eV": 0.52, "binding_that_remains_eV": 0.43, "spare_eV": 0.11, "gained_by_changes_of_spin_state_eV": 0.02, "drift_of_the_total_energy_%_of_the_kick": -0.1}, {"kick_eV": 12.41, "outcome": "O leaves", "after_fs": 54, "steps_calculated": 48, "highest_rise_Å": 4.04, "kinetic_energy_along_the_normal_eV": 2.48, "binding_that_remains_eV": 0.42, "spare_eV": 2.14, "gained_by_changes_of_spin_state_eV": 0.03, "drift_of_the_total_energy_%_of_the_kick": -0.6}], "the_slowest_flight_that_left": {"about": "In r²SCAN, after the kick of 11.0 eV. The rise, the kinetic energy and the pull are along the normal, for the centre of mass of the kicked atoms with any ligands that hung on them, less any that have broken away. Their moment is that within the PAW spheres, which hold only part of it.", "columns": ["fs", "rise_Å", "kinetic_energy_eV", "the_cell's_potential_energy_eV", "pull_back_eV_per_Å", "moment_μB"], "rows": [[4.78, 0.54, 9.56, 1.39, 4.88, 0.0], [10.17, 1.07, 6.58, 4.11, 5.84, 0.0], [15.67, 1.51, 4.3, 5.96, 4.13, 0.58], [23.82, 2.03, 2.8, 7.12, 1.93, 0.97], [33.53, 2.54, 1.9, 8.08, 1.62, 1.06], [45.0, 3.04, 1.21, 8.87, 1.16, 1.16], [60.84, 3.57, 0.74, 9.15, 0.5, 1.24], [79.02, 4.06, 0.52, 9.18, 0.19, 1.31]], "hardest_pull_eV_per_Å": 5.91, "at_a_rise_of_Å": 0.98, "as_O_comes_clear": {"angle_from_the_normal_deg": 40, "kinetic_energy_of_its_sideways_motion_eV": 0.36, "kinetic_energy_of_the_slab_eV": 0.92, "largest_move_of_an_atom_of_the_slab_Å": 0.58}}, "least_energy_of_a_particle_that_could_give_the_kick": {"about": "By the kinematics of one elastic head-on collision, from the r²SCAN threshold. They hold only for one direct hit from behind the atom, as by an electron that has crossed a thin foil, and aren't thresholds for a plasma's ions.", "an_ion_eV": {"He": 16.7, "Ne": 10.9, "Ar": 13.1, "Kr": 19.9, "Xe": 27.7}, "an_electron_keV": 72.9}, "tests_of_the_method": {"The frozen removal energy in r²SCAN on a shifted 3×4 mesh": {"eV": 8.67, "difference_eV": 0.02, "difference_%": 0.2}, "The whole search in PBEsol, on the slab relaxed in it at the same lattice": {"eV": 10.7, "difference_eV": -0.02, "difference_%": -0.2, "between_eV": [10.41, 10.98], "note": "The kicks that were tried don't resolve this difference."}, "The whole search in RPBE, on the slab relaxed in it at the same lattice": {"eV": 9.75, "difference_eV": -0.97, "difference_%": -9.0, "between_eV": [9.488, 10.01]}}, "structure": {"about": "In Å, with atoms counted from 0.", "cell": [[11.281, 0.0, 0.0], [0.0, 7.977, 0.0], [0.0, 0.0, 25.9]], "symbols": ["Al", "Al", "Al", "Al", "Al", "Al", "Al", "Al", "Al", "Al", "Al", "Al", "Al", "Al", "Al", "Al", "Al", "Al", "Al", "Al", "Al", "Al", "Al", "Al", "Al", "Al", "Al", "Al", "Al", "Al", "Al", "Al", "Al", "Al", "Al", "Al", "Al", "Al", "Al", "Al", "Al", "Al", "Al", "Al", "Al", "Al", "Al", "Al", "Al", "Al", "Al", "Al", "Al", "Al", "Al", "Al", "Al", "Al", "Al", "Al", "Al", "Al", "Al", "Al", "O", "O", "O", "O", "O", "O", "O", "O"], "positions": [[1.41, 1.994, 2.0], [1.41, 5.983, 2.0], [4.23, 1.994, 2.0], [4.23, 5.983, 2.0], [7.051, 1.994, 2.0], [7.051, 5.983, 2.0], [9.871, 1.994, 2.0], [9.871, 5.983, 2.0], [2.82, 3.988, 3.41], [2.82, 0.0, 3.41], [5.64, 3.988, 3.41], [5.64, 0.0, 3.41], [8.461, 3.988, 3.41], [8.461, 0.0, 3.41], [0.0, 3.988, 3.41], [0.0, 0.0, 3.41], [4.23, 5.983, 4.82], [4.23, 1.994, 4.82], [7.051, 5.983, 4.82], [7.051, 1.994, 4.82], [9.871, 5.983, 4.82], [9.871, 1.994, 4.82], [1.41, 5.983, 4.82], [1.41, 1.994, 4.82], [5.642, -0.018, 6.274], [5.628, 4.024, 6.246], [8.478, -0.019, 6.251], [8.469, 4.012, 6.264], [7.038, 2.008, 7.629], [7.038, 5.982, 7.819], [9.892, 1.999, 7.665], [9.843, 5.988, 7.792], [8.423, 3.989, 9.171], [8.349, 0.037, 9.067], [0.002, 4.031, 9.101], [-0.002, -0.073, 9.156], [9.831, 5.952, 10.753], [9.923, 1.899, 10.363], [1.477, 6.067, 10.792], [1.38, 1.999, 10.44], [0.045, 0.199, 11.963], [-0.039, 3.878, 11.85], [2.694, 0.299, 11.961], [2.676, 3.877, 11.805], [11.284, -0.015, 6.261], [11.284, 3.994, 6.248], [14.096, -0.013, 6.288], [14.096, 3.993, 6.266], [12.705, 1.97, 7.715], [12.708, 5.994, 7.758], [15.525, 1.966, 7.697], [15.541, 6.006, 7.8], [14.143, 4.04, 9.131], [14.205, -0.036, 9.207], [5.643, 3.977, 9.092], [5.654, -0.691, 9.873], [15.695, 6.228, 12.751], [15.536, 1.974, 10.477], [7.016, 6.232, 12.708], [6.918, 1.89, 10.368], [5.543, 1.044, 13.064], [5.648, 4.052, 13.537], [8.49, 0.444, 12.093], [8.487, 3.535, 11.851], [16.946, 6.423, 11.448], [7.046, 8.055, 13.148], [5.543, 2.439, 14.03], [5.705, 5.811, 13.946], [4.051, -0.039, 13.132], [8.591, -1.378, 11.9], [3.993, 4.489, 12.811], [7.268, 4.401, 12.774]], "held_atoms": [0, 1, 2, 3, 4, 5, 6, 7, 8, 9, 10, 11, 12, 13, 14, 15, 16, 17, 18, 19, 20, 21, 22, 23], "kicked_atoms": [66], "direction_of_the_kick": [0, 0, 1], "moves_of_over_0.2_Å_by_the_end_of_the_trial_at_11.0_eV": {"Al 56": [0.01, -0.12, 0.22], "Al 58": [-0.01, -0.23, 0.15], "Al 60": [-0.02, -0.02, 0.58], "Al 61": [0.04, -0.05, 0.5], "O 64": [0.01, -0.17, 0.16], "O 66": [0.15, 1.17, 4.06], "O 67": [0.05, 0.03, 0.22], "O 70": [-0.03, -0.09, 0.41], "O 71": [0.0, -0.19, 0.37]}}, "run_times": ["r²SCAN relaxation in VASP (72 atoms): 1,272 s on 32 vCPUs (AMD EPYC).", "single point in VASP (r²SCAN), 6 runs (71 to 72 atoms): 102 to 571 s each on 32 vCPUs (AMD EPYC, Intel Xeon).", "single points of a free atom or molecule in VASP, in several spin states (r²SCAN) (1 atoms): 37 s on 16 vCPUs (AMD EPYC).", "a leg of a r²SCAN trajectory in VASP, 10 runs (72 atoms): 1,415 to 5,246 s each on 32 vCPUs (AMD EPYC, Intel Xeon).", "PBEsol relaxation in VASP (72 atoms): 346 s on 32 vCPUs (AMD EPYC).", "a leg of a PBEsol trajectory in VASP, 3 runs (72 atoms): 1,941 to 7,133 s each on 32 vCPUs (AMD EPYC, Intel Xeon).", "single point in VASP (PBEsol) (71 atoms): 257 s on 32 vCPUs (Intel Xeon).", "single points of a free atom or molecule in VASP, in several spin states (PBEsol) (1 atoms): 27 s on 16 vCPUs (AMD EPYC).", "RPBE relaxation in VASP (72 atoms): 525 s on 32 vCPUs (Intel Xeon).", "a leg of a RPBE trajectory in VASP, 3 runs (72 atoms): 2,351 to 3,324 s each on 32 vCPUs (AMD EPYC, Intel Xeon).", "single point in VASP (RPBE), 2 runs (71 atoms): 201 to 639 s each on 32 vCPUs (AMD EPYC).", "single points of a free atom or molecule in VASP, in several spin states (RPBE) (1 atoms): 9 s on 16 vCPUs (AMD EPYC).", "single points in VASP (r²SCAN, r²SCAN+rVV10, PBEsol, RPBE), 2 runs (71 to 72 atoms): 202 to 319 s each on 32 vCPUs (AMD EPYC).", "single points of a free atom or molecule in VASP, in several spin states (r²SCAN, r²SCAN+rVV10, PBEsol, RPBE) (1 atoms): 45 s on 16 vCPUs (AMD EPYC).", "r²SCAN single point in VASP, with Bader's charges by critic2 (72 atoms): 180 s on 32 vCPUs (AMD EPYC)."]}